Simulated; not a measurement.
{"formula": "La2TiAu3Al4", "space_group": "P-4m2", "property": "magnetic ground state among collinear orders", "method": {"name": "r²SCAN", "program": "dft", "known_error": "On metals with no moment on V to Ni or in an f shell in our tests, it told rightly whether a magnet has a net moment or is an antiferromagnet in 4 of 7, gave moments to 7 of 18 that have no magnetic order, and made weak magnets' moments several times too large. Its competing phases and elements may have used any of our builds. Put on one zero, their energies agreed within 0.13 meV per atom in nine of ten, but about one magnetic run in fifty ended in another state."}, "notes": ["The moments are spins alone, and a site's is that within a sphere whose radius is about 0.4 of its atom's shortest bond.", "The values with spin–orbit coupling rest on a further run, with no atom moved and the spins started along c. All the others leave it out."], "caution": "Some of these results are doubtful; see the notes after them.", "structure": {"cell": {"a": 4.352, "c": 11.104}, "sites": [["La", "2g", 0, 0.5, 0.2504], ["Ti", "1a", 0, 0, 0], ["Au", "1b", 0.5, 0.5, 0], ["Au", "2g", 0, 0.5, 0.6276], ["Al", "1c", 0.5, 0.5, 0.5], ["Al", "1d", 0, 0, 0.5], ["Al", "2g", 0, 0.5, 0.8596]], "relaxed_in": "r²SCAN", "starting_structure": "a calculated one from the Alexandria database"}, "values": {"magnetic_order": "antiferromagnetic", "kind_of_order_is_decided_in_this_method": true, "net_moment_μB_per_formula_unit": 0.0, "site_moments_μB": {"Ti": [0.85, -0.85]}, "with_spin_orbit": {"sizes_of_spin_moments_μB": {"Ti": 0.85}}, "without_it_on_the_same_k_points": {"sizes_of_spin_moments_μB": {"Ti": 0.85}}, "list_of_orders": [{"order": "the ground state's order (spins opposed in all of the Ti–Ti pairs at 4.34 Å and all at 11.13 Å)", "energy_meV_per_magnetic_atom": -7.3}, {"order": "spins opposed in all of the Ti–Ti pairs at 4.34 Å and none at 11.13 Å", "energy_meV_per_magnetic_atom": -6.6}, {"order": "spins opposed in half of the Ti–Ti pairs at 4.34 Å and none at 11.13 Å (0.6 μB on Ti)", "energy_meV_per_magnetic_atom": -4.8}, {"order": "parallel spins (0.4 μB on Ti)", "energy_meV_per_magnetic_atom": 0}]}, "ground_state": {"method": "r²SCAN", "program": "dft", "energy_above_hull_meV_per_atom": 58}, "notes_on_the_results": {"notes": ["By their coarse meshes of k-points, the list's energies can be several meV off.", "Spins are opposed in all of the Ti–Ti pairs at 4.35 Å and in none at 6.16 Å. The spins form alternating (111) layers, 3.0 Å apart. DFT often gives a metal weak moments that the real one lacks, so this one's may not be real.", "This is the lowest state found from seven collinear starts. The list's distances and energies, per Ti, are from rougher runs with fewer k-points, on the structure relaxed from parallel spins. With the two compared states relaxed and with the full k-points, this state lies 6.5 meV per Ti below parallel spins. The list leaves out further states, from +0.4 up."]}}